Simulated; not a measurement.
{"formula": "RbKGa2H8", "space_group": "R-3", "property": "orbital make-up of the electronic states", "method": {"name": "r²SCAN, with Löwdin's projections of the states", "program": "our DFT code", "known_error": "In our tests on 61 crystals, our DFT code and VASP agreed within 0.05 eV on a centre and 1 point on a share nine times in ten, but another choice of orbitals often changes a share by 10 to 60% of itself, and typically moves a centre by 0.1 eV, or by 0.3 for an early metal's d and 0.7 for a metal's p."}, "notes": ["Our DFT code projects the states on free atoms' orbitals, made orthogonal by Löwdin's method, and our own script averages over energy, so counts and shares are approximate.", "A shell's centre is the mean energy of the middle 80% of its filled states, over all its element's atoms, and its marks are the means around their 10% and 90% points. Its count includes its share of the bonds, so a formally empty shell has one too.", "The shares of the highest filled and the lowest empty state are means over any states that are degenerate with them. Those within 0.3 eV can differ, since a flatter band nearby can outweigh that state.", "The rest of the states lies in shells that aren't named, such as most elements' outer s, or in no orbital, as between the atoms. Most metals' empty p shells aren't projected on, so their neighbours' counts and shares take in part of that weight.", "These states are calculated without spin–orbit coupling, which would split Rb 4p.", "The remaining notes are on the crystal's structure and ground state.", "The gap in r²SCAN is typically 20 to 30% too narrow, by our tests."], "values": {"filled_shells": {"Rb 4p": {"electrons_per_atom": 6.0, "centre_eV": -8.83, "lower_mark_eV": -8.9, "upper_mark_eV": -8.8}, "K 3p": {"electrons_per_atom": 6.0, "centre_eV": -11.84, "lower_mark_eV": -11.9, "upper_mark_eV": -11.8}, "Ga 4s": {"electrons_per_atom": 0.9, "centre_eV": -5.17, "lower_mark_eV": -5.4, "upper_mark_eV": -5.1}, "Ga 4p": {"electrons_per_atom": 2.2, "centre_eV": -0.62, "lower_mark_eV": -1.2, "upper_mark_eV": -0.2}, "H 1s": {"electrons_per_atom": 1.2, "centre_eV": -1.37, "lower_mark_eV": -5.3, "upper_mark_eV": -0.2}}, "shares_within_0.3_eV_of_the_valence_band_top_percent": {"H 1s": 64, "Ga 4p": 34, "the rest": 2}, "shares_within_0.3_eV_of_the_conduction_band_bottom_percent": {"Ga 4p": 44, "H 1s": 21, "Ga 4s": 3, "the rest": 32}, "shares_of_the_highest_filled_state_percent": {"H 1s": 64, "Ga 4p": 33, "the rest": 2}, "shares_of_the_lowest_empty_state_percent": {"Ga 4p": 47, "H 1s": 19, "the rest": 33}}, "structure": {"cell": {"a": 5.371, "c": 23.997}, "sites": [["Rb", "3a", 0, 0, 0], ["K", "3b", 0, 0, 0.5], ["Ga", "6c", 0, 0, 0.252], ["H", "6c", 0, 0, 0.3182], ["H", "18f", 0.021, 0.4446, 0.4363]], "relaxed_in": "r²SCAN", "starting_structure": "a calculated one from the Alexandria database"}, "ground_state": {"method": "r²SCAN", "program": "our DFT code", "energy_above_hull_meV_per_atom": 13, "magnetic_order": "none"}, "notes_on_the_results": {"notes": ["Energies are from the valence-band top, and states are counted down to −12 eV, or −17 for Rb 4p, K 3p, Ga 4s and Ga 4p. A shell may have gaps between its marks, so its centre is a mean and needn't be a level. Weight in a distant band can pull a mark far out, and the centre too.", "The highest energy at which Rb 4p holds most of the states is −8.78 eV, and the next band begins 3.05 eV above that. The highest energy at which K 3p holds most of the states is −11.83 eV, with no empty range between that and the next filled states."]}, "run_times": {"this_property": ["Our DFT code, r²SCAN single point with density of states (12 atoms, 6×6×6 k-mesh, 12×12×12 k-mesh for the density of states): 12 s on 16 vCPUs (AMD EPYC)."]}}